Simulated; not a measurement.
{"formula": "Sc3RuC4", "space_group": "Immm", "property": "pair of antisites", "of": {"defect": "Ru and Sc on each other's sites", "charge": 0}, "method": {"name": "r²SCAN supercell, relaxed in a fixed cell", "program": "dft", "known_error": "It wasn't checked against measurement; in our tests larger cells changed it by up to 0.52 eV, and may change it by more where the two atoms aren't neighbours or leave their sites."}, "notes": ["Two nearby atoms of unlike elements, from among Ru and Sc, were exchanged in a supercell of 72 atoms that repeats every 9.9 Å, and all atoms were relaxed in the fixed cell.", "An element's sites are numbered in the order in which the structure lists them."], "structure": {"cell": {"a": 3.311, "b": 4.495, "c": 12.366}, "sites": [["Sc", "2a", 0, 0, 0], ["Sc", "4j", 0.5, 0, 0.3105], ["Ru", "2c", 0.5, 0.5, 0], ["C", "8l", 0, 0.3416, 0.3705]], "relaxed_in": "r²SCAN", "starting_structure": "a measured one from the Crystallography Open Database"}, "values": {"energy_to_exchange_two_nearby_atoms_eV": 2.77}, "ground_state": {"method": "r²SCAN", "program": "dft", "energy_above_hull_meV_per_atom": 0, "magnetic_order": "none"}, "notes_on_the_results": {"notes": ["The cheapest pair is Ru–Sc2 (2.87 Å), whose exchange takes 2.77 eV.", "The mean distance to the atoms that were nearest to each site goes from 2.22 to 2.28 Å with Sc on Ru's site (4 C) and from 2.37 to 2.36 Å with Ru on Sc2's site (6 C, which end at 2.21 to 2.56 Å).", "The swap is set against the supercell relaxed without it, which lies 0.11 eV under the undistorted crystal. A learned potential (PET-OMat) gave DFT its first guess, and found no other low minimum by pushing the atoms around this pair, leaving aside any in which it goes back. A further pair was relaxed only with that potential, which puts Ru–Sc1 (2.79 Å) higher, though it can misrank them."]}, "run_times": {"this_property": ["The learned potential PET-OMat, relaxations of a supercell with an antisite pair (72 atoms, 2 defect positions): 59 s on 16 vCPUs (AMD EPYC).", "r²SCAN relaxation in a fixed cell, 2 runs (72 atoms, 3×3×3 k-mesh): 57 s (6 steps) and 76 s (7 steps) on 16 vCPUs (AMD EPYC).", "r²SCAN single point, 5 runs: from 24 s (8 atoms, 1,728 k-points) to 2.8 min (72 atoms, 192 k-points) on 16 vCPUs (AMD EPYC), summing to 8.0 min.", "r²SCAN single point (8 atoms, 243 k-points): 6 s on 4 vCPUs (AMD EPYC).", "Together these used 3.0 vCPU-hours.", "Its runs, timed or not, include those on the perfect crystal."]}}